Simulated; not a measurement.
{"formula": "C13H13N3OS", "space_group": "P2_1", "property": "Bader charges", "method": {"name": "r²SCAN+rVV10, with Bader's analysis of the density", "program": "our DFT code", "known_error": "In our tests on over 100 crystals, our DFT code's and VASP's mean charges of an element differed by 0.01 e in the median, and by about 0.3 e at most, in perchlorates, where our DFT code's match a calculation with all the electrons."}, "notes": ["Sites are numbered by element in the order of the structure's list, and are given only where an element's atoms differ by 0.05 e or more.", "A Bader charge is not an oxidation state: in a salt it's usually smaller, and in an alloy it also counts how the atoms share the space.", "Our own script averages the atoms' charges, and gives any maximum of the density on a bond between two like atoms of a non-metal or metalloid to those atoms.", "The remaining notes are on the crystal's structure and ground state.", "In a crystal of molecules, the gap in r²SCAN+rVV10 was typically 35 to 45% narrower than by G₀W₀ in our tests."], "values": {"mean_charges_e": {"C": 0.15, "H": 0.17, "O": -1.22, "N": -0.99, "S": -0.05}, "charges_of_unlike_sites_e": {"C1": 0.3, "C2": -0.04, "C3": -0.04, "C4": 0.63, "C5": -0.05, "C6": -0.01, "C7": 0.01, "C8": -0.05, "C9": 0.77, "C10": -0.01, "C11": 0.56, "C12": -0.04, "C13": -0.03, "H1": 0.05, "H2": 0.06, "H3": 0.1, "H4": 0.07, "H5": 0.05, "H6": 0.09, "H7": 0.05, "H8": 0.07, "H9": 0.63, "H10": 0.07, "H11": 0.08, "H12": 0.46, "H13": 0.49, "N1": -0.85, "N2": -0.86, "N3": -1.28}, "mean_basin_volumes_Å3": {"C": 10.1, "H": 5.3, "O": 17.1, "N": 13.5, "S": 31.5}}, "structure": {"cell": {"a": 7.862, "b": 6.473, "c": 11.739, "beta": 102.89}, "sites": [["C", "2a", 0.0656, 0.0251, 0.1016], ["C", "2a", 0.1486, 0.676, 0.6179], ["C", "2a", 0.1588, 0.6866, 0.5023], ["C", "2a", 0.2043, 0.7102, 0.2581], ["C", "2a", 0.2073, 0.5, 0.6856], ["C", "2a", 0.2301, 0.5224, 0.4486], ["C", "2a", 0.2575, 0.5323, 0.3316], ["C", "2a", 0.271, 0.3342, 0.6349], ["C", "2a", 0.2775, 0.8942, 0.9906], ["C", "2a", 0.284, 0.3416, 0.5171], ["C", "2a", 0.3366, 0.3631, 0.2889], ["C", "2a", 0.3559, 0.1732, 0.4672], ["C", "2a", 0.3813, 0.1831, 0.356], ["H", "2a", 0.097, 1.0942, 0.1884], ["H", "2a", 0.0562, 0.4378, 0.9103], ["H", "2a", 0.054, 0.1459, 0.0364], ["H", "2a", 0.0976, 0.8064, 0.6578], ["H", "2a", 0.1141, 0.8262, 0.4541], ["H", "2a", 0.1147, 0.8206, 0.2828], ["H", "2a", 0.2046, 0.4964, 0.7774], ["H", "2a", 0.315, 0.1959, 0.6853], ["H", "2a", 0.3349, 0.5026, 0.1477], ["H", "2a", 0.3939, 0.0361, 0.52], ["H", "2a", 0.4409, 0.0573, 0.3181], ["H", "2a", 0.4837, 0.7036, 0.0643], ["H", "2a", 0.4675, 0.7764, 0.921], ["O", "2a", 0.3694, 0.3622, 0.1814], ["N", "2a", 0.2054, 0.8881, 0.0867], ["N", "2a", 0.2612, 0.7314, 0.1632], ["N", "2a", 0.4099, 0.7637, 0.9897], ["S", "2a", 0.2022, 0.0511, 0.876]], "relaxed_in": "r²SCAN+rVV10", "starting_structure": "a measured one from the Crystallography Open Database"}, "ground_state": {"method": "r²SCAN+rVV10", "program": "our DFT code", "energy_above_hull_meV_per_atom": 211, "magnetic_order": "none"}, "notes_on_the_results": {"notes": ["The remaining notes are on the crystal's structure and ground state.", "Its volume ends 6% smaller than in the measured structure from which it began. The calculation leaves out thermal and zero-point expansion."]}, "run_times": {"this_property": ["Our DFT code, r²SCAN+rVV10 single point with Bader charges (62 atoms, 72 k-points): 21 s on 16 vCPUs (AMD EPYC)."]}}